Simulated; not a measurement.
{"formula": "CdGeAsP", "space_group": "Cc", "property": "Bader charges", "method": {"name": "r²SCAN, with Bader's analysis of the density", "program": "our DFT code", "known_error": "In our tests on over 100 crystals, our DFT code's and VASP's mean charges of an element differed by 0.01 e in the median, and by about 0.3 e at most, in perchlorates, where our DFT code's match a calculation with all the electrons."}, "notes": ["A Bader charge is not an oxidation state: in a salt it's usually smaller, and in an alloy it also counts how the atoms share the space.", "Our own script averages the atoms' charges, and gives any maximum of the density on a bond between two like atoms of a non-metal or metalloid to those atoms."], "structure": {"cell": {"a": 8.302, "b": 8.304, "c": 6.871, "beta": 126.49}, "sites": [["Cd", "4a", 0, 0.1343, 0], ["Ge", "4a", 0.0128, 0.3795, 0.5005], ["As", "4a", 0.1481, 0.1378, 0.7493], ["P", "4a", 0.1182, 0.3931, 0.2513]], "relaxed_in": "r²SCAN", "starting_structure": "a calculated one from the Open Quantum Materials Database"}, "values": {"mean_charges_e": {"Cd": 0.6, "Ge": 0.66, "As": -0.56, "P": -0.71}, "mean_basin_volumes_Å3": {"Cd": 22.1, "Ge": 18.2, "As": 28.6, "P": 26.3}}, "ground_state": {"method": "r²SCAN", "program": "our DFT code", "energy_above_hull_meV_per_atom": 3, "magnetic_order": "none"}, "notes_on_the_results": {"notes": ["The remaining notes are on the crystal's structure and ground state.", "At its size, the gap in r²SCAN is typically 20 to 40% too narrow, by our tests, and can be under half the real one."]}, "run_times": {"this_property": ["Our DFT code, r²SCAN single point with Bader charges (8 atoms, 200 k-points): 32 s on 4 vCPUs (AMD EPYC)."]}}